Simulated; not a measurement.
{"material": "amorphous In₉₂Sn₈ oxide", "nominal_atomic_percent": {"In": 36.22, "O": 60.63, "Sn": 3.15}, "how_its_cells_were_made": "The learned potential PET-MAD-S 1.6 cooled 6 melts of about 100 atoms (starting temperature 3100 to 3500 K) at 67 to 230 K/ps, with its pressure corrected to DFT's, to 45% of their starting temperature, and then to 300 K in a few ps. VASP, in r²SCAN+rVV10 without spin, then relaxed each glass's atoms and volume at 0 K. Springs kept the hot anions from pairing. So fast a quench leaves more disorder than a real glass has, and the composition may really crystallise or unmix.", "cell": "Number 6 of 6. One cell's values scatter about the glass's.", "atoms_in_the_cell": {"In": 36, "O": 62, "Sn": 4}, "structure": {"method": "A learned potential's quench, last relaxed in r²SCAN+rVV10 by our DFT code.", "cubic_cell_side_angstrom": 11.105, "positions_angstrom": {"In": [[1.4, 0.24, 1.73], [10.51, 2.74, 7.64], [8.34, 6.33, 0.96], [0.13, 0.07, 9.67], [5.01, 3.58, 5.08], [4.98, 0.86, 1.08], [8.77, 0.11, 1.32], [4.87, 3.71, 0.1], [9.55, 8.76, 3.06], [10.34, 2.22, 4.26], [7.64, 2.98, 2.43], [9.18, 7.46, 6.6], [3.46, 9.66, 9.97], [0.27, 8.53, 0.36], [2.04, 1.66, 6.36], [2.55, 6.06, 0.25], [5.71, 6.64, 6.19], [7.93, 1.73, 10.09], [5.7, 9.14, 1.94], [2.08, 2.57, 9.7], [7.12, 4.67, 8.47], [8.39, 4.89, 4.84], [7.73, 1.84, 6.74], [0.8, 7.81, 8.29], [10.58, 5.46, 9.72], [10.88, 3.09, 0.83], [3.19, 9.12, 6.46], [2.5, 7.99, 3.37], [11.07, 5.55, 2.54], [7.35, 10.78, 4.2], [8.71, 8.9, 9.6], [3.61, 0.36, 3.94], [1.07, 5.54, 5.77], [3.46, 4.97, 8.01], [2.49, 3.4, 2.94], [10.28, 10.46, 6.3]], "O": [[9.8, 6.88, 8.54], [6.45, 7.43, 1.06], [3.3, 2.38, 4.72], [1.55, 4.36, 1.24], [9.23, 11.07, 10.33], [4.0, 1.75, 10.38], [9.58, 3.97, 3.23], [9.52, 0.82, 7.52], [1.46, 5.07, 3.85], [7.13, 4.95, 1.91], [6.87, 0.76, 8.53], [5.68, 2.69, 1.67], [6.5, 8.79, 9.5], [10.11, 6.02, 5.43], [6.92, 0.49, 0.41], [5.31, 5.96, 8.49], [10.8, 9.21, 9.4], [8.94, 2.31, 0.8], [0.85, 1.49, 11.1], [0.96, 6.86, 10.27], [2.36, 9.14, 8.29], [9.21, 3.06, 5.89], [4.19, 5.22, 6.09], [8.61, 1.13, 3.31], [7.73, 9.62, 2.44], [10.06, 5.09, 0.6], [4.28, 4.55, 3.29], [3.16, 1.43, 2.12], [9.3, 8.1, 0.33], [2.27, 10.04, 3.16], [0.16, 3.57, 9.52], [3.35, 2.72, 7.86], [10.62, 10.12, 1.85], [4.61, 5.64, 0.73], [5.27, 8.62, 6.6], [5.46, 10.89, 3.19], [0.87, 3.44, 6.3], [1.6, 5.92, 7.72], [6.95, 3.28, 4.45], [8.98, 9.49, 4.9], [7.42, 5.95, 10.14], [1.09, 1.26, 8.28], [0.34, 0.76, 5.29], [2.4, 7.56, 5.35], [1.64, 10.09, 11.05], [7.61, 5.86, 6.75], [6.62, 6.27, 4.32], [4.51, 7.69, 2.95], [4.41, 10.04, 0.65], [0.58, 2.13, 2.64], [5.93, 2.93, 7.03], [3.78, 7.6, 10.33], [3.12, 4.42, 10.01], [9.43, 6.79, 2.81], [6.16, 3.15, 9.7], [11.02, 8.58, 6.54], [1.31, 7.26, 1.82], [8.61, 3.19, 8.61], [3.22, 11.06, 5.91], [8.24, 9.17, 7.53], [4.56, 10.81, 8.43], [6.67, 0.11, 6.06]], "Sn": [[5.53, 5.94, 2.61], [5.69, 7.04, 10.25], [5.03, 1.74, 8.54], [6.35, 9.97, 7.73]]}}, "density": {"method": "The volume that VASP's r²SCAN+rVV10 gave after the learned potential's quench.", "known_error": "It was 4% from the measured density (root mean square) in 45 oxide glasses and dense films.", "g_per_cm3": 6.79}, "thermal_conductivity": {"method": "Calculated by the harmonic theory of Allen and Feldman, in r²SCAN+rVV10 without spin, by our plane-wave PAW DFT code. That relaxed the cell's atoms again at its volume, to 0.003 eV/Å, and found its force constants by perturbation theory, at 500 eV and Γ. They were interpolated to 4×4×4 wavevectors, with the long-ranged forces of the Born charges. A mode's diffusivity sums its couplings to the others by the heat flux, and we gave that sum's delta function a Gaussian's standard deviation of 0.95 meV, which is four spacings of the lower half of the modes. The modes have Bose–Einstein statistics, and the structure is frozen at every temperature. Anharmonicity, the long free paths of sound waves, any electrons' heat and a film's interfaces are left out.", "known_error": "It usually reads low, and it failed its check on films. For about 55 bulk oxide glasses at room temperature, it gave a median 0.8 of the measured value, and 0.65 to 1.1 for eight in ten. About a quarter of those were measured as diffusivities, which we multiplied by our own heat capacities. For 19 oxide and nitride films the median was 0.8 too, but that range was 0.5 to 1.6, and it predicted the changes between one laboratory's films no better than assuming none. In–Zn and In–Ga–Zn oxides read 0.45 to 0.75, and no oxide of Hf or Zr could be checked. Other temperatures are nearly unchecked, and the cold values can be much lower still, as Si₃N₄'s was at 100 K.", "at_300_k_w_per_m_k": 0.782, "along_x_y_and_z_at_300_k_w_per_m_k": [0.822, 0.771, 0.753], "by_temperature_w_per_m_k": {"100 K": 0.447, "150 K": 0.583, "200 K": 0.675, "250 K": 0.739, "300 K": 0.782, "400 K": 0.834, "500 K": 0.862, "600 K": 0.879}}, "dielectric_response": {"method": "Perturbation theory in r²SCAN+rVV10 by our DFT code, on a shifted 2×2×2 mesh, with the ions' part from the harmonic modes at Γ. One soft mode can dominate that part in a cell.", "known_error": "These weren't themselves checked against measurements. In 356 oxide cells both constants were a median 2% above those of a method in VASP, whose static constant erred by about 25% against measured oxides. That one was 1.6 to 1.8 times too high for five of nine films with much La or Zr, and only 0.4 to 0.6 of the four highest measured constants, those of Nb₂O₅, SrTa₂O₆, LaLuO₃ and a bismuth borate.", "electronic_dielectric_constant": 4.51, "static_dielectric_constant": 15.6, "mean_born_charges_e": {"In": 3.24, "O": -2.14, "Sn": 4.05}}, "notes_on_the_results": {"remarks": ["2 of the 6 melts showed Bragg peaks at first, and ended amorphous only when cooled again, faster."]}, "run_times": ["r²SCAN+rVV10 relaxation, perturbation theory with a field and Allen–Feldman sums in our DFT code (102 atoms): 720 s on 16 vCPUs (AMD EPYC)."]}